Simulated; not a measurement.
{"formula": "ZnGa2S4", "space_group": "I-4", "property": "point defect", "of": {"defect": "Ga vacancy", "site": ["Ga", "2b", 0, 0, 0.5]}, "method": {"name": "r²SCAN supercell at one k-point, searched from several starting structures in PBEsol, corrected for its size, and set against HSE06's band edges", "program": "VASP 6.6.1, with our DFT code for the band edges and the permittivity, and pydefect 0.10.1 for the correction", "known_error": "This sort of defect wasn't checked systematically, but donors' levels deeper than 0.1 eV were 0.4 eV from measured ones on average, and anion vacancies' 0.6 eV, and localised holes were up to 0.8 eV too deep; formation energies were 0.5 eV off for Schottky and Frenkel pairs, nearly all in halides, and a like calculation of neutral oxygen vacancies was 0.8 eV off."}, "notes": ["The remaining notes are on the crystal's structure and ground state.", "The gap in r²SCAN is typically 20 to 30% too narrow, by our tests."], "caution": "Some of these results are doubtful; see the notes after them.", "values": {"host_band_gap_eV": 3.54, "stable_charges": [3, 2, 1, -1, -2, -3], "further_charges_may_be_stable": true, "transition_levels": [{"charges": "+3/+2", "above_valence_band_eV": 0.26, "below_conduction_band_eV": 3.28}, {"charges": "+2/+1", "above_valence_band_eV": 0.81, "below_conduction_band_eV": 2.73}, {"charges": "+1/-1", "above_valence_band_eV": 1.43, "below_conduction_band_eV": 2.12}, {"charges": "-1/-2", "above_valence_band_eV": null, "below_conduction_band_eV": null}, {"charges": "-2/-3", "above_valence_band_eV": 2.27, "below_conduction_band_eV": 1.27, "kind": "hole localised at the defect"}], "formation_energy_with_fermi_level_at_valence_band_top_eV": {"+3": 0.72, "+2": 0.98, "+1": 1.8, "0": 3.65, "-1": 4.65, "-2": 6.27, "-3": 8.54}, "formation_energy_with_fermi_level_in_mid_gap_eV": 2.73, "growth_for_these_energies": {"favours_the_defect": "most", "chemical_potentials_from_elements_at_0_K_eV": {"Ga": -2.14}, "in_equilibrium_with": ["elemental S", "solid ZnS from the Materials Project"]}, "opposite_growth": {"chemical_potentials_from_elements_at_0_K_eV": {"Ga": -0.39}, "in_equilibrium_with": ["solid ZnS from the Materials Project", "solid GaS from the Materials Project"], "adds_to_formation_energy_eV": 1.75}, "unpaired_electrons": {"+3": 0, "+2": 1, "+1": 0, "-1": 2, "-2": 1, "-3": 0}, "capture_of_a_carrier": {"charge_before": 0, "captures": "hole", "zero_phonon_line_eV": 1.85, "relaxation_energy_eV": 1.6, "mean_phonon_energy_meV": null, "huang_rhys_factor": null, "classical_barrier_to_nonradiative_capture_eV": null, "emission_peak_if_radiative_eV": null, "emission_width_at_300_K_eV": null}}, "structure": {"cell": {"a": 5.311, "c": 10.399}, "sites": [["Zn", "2a", 0, 0, 0], ["Ga", "2b", 0, 0, 0.5], ["Ga", "2c", 0, 0.5, 0.25], ["S", "8g", 0.241, 0.2503, 0.6301]], "relaxed_in": "r²SCAN", "starting_structure": "a calculated one from the Materials Project"}, "ground_state": {"method": "r²SCAN", "program": "our DFT code", "energy_above_hull_meV_per_atom": 0, "magnetic_order": "none"}, "notes_on_the_results": {"notes": ["Charges from +3 to −3 were calculated, in a supercell of 56 atoms whose images lie 10.6 Å apart. There, at one mean-value k-point, away from Γ, VASP relaxed 42 defect structures with PBEsol, and then, with r²SCAN, the best at each charge that the defect held. A relaxation stops, often at its first step in the second functional, once it is predicted to gain under 4 meV more in the first or 8 meV in the second, and that gain is counted. One that runs out of steps may have up to 50 meV left. The size correction (after Kumagai and Oba) uses a static permittivity of 8.4 to 8.9 by axis. Of two sites it is on the one that is lowest at a charge of −3, by 0.10 eV in PBEsol. Its other charges were started only there, and on another site its levels may differ.", "Aligned by the mean electrostatic potential, HSE06's valence-band top lies 0.41 eV below r²SCAN's, and its conduction-band bottom 0.20 eV above r²SCAN's, whose gap is 2.93 eV with the supercell's settings. Unless it is said below, a deep level stays put while those edges move, so its depth changes by that edge's shift.", "The level (+1/−1) takes more than one electron at once (negative U), and there the charge 0 lies 0.43 eV higher. The level (−1/−2) isn't settled, since if the localised hole comes out too deep, it comes out too near the valence band. The crossing (−1/−3) doesn't depend on that, and lies 1.94 eV above the valence-band top. At the level (−2/−3) the hole is localised on a pair of S that were 3.72 Å apart. Its energy is taken from the orbital that it empties, in the distorted cell with that orbital filled, since r²SCAN would spread it out, and moves with the valence-band top from r²SCAN to HSE06.", "At a charge of −3, its 4 nearest S (at first 2.29 Å away) move about 0.05 Å inwards. At a charge of −1, with two unpaired electrons and 80% of the atoms' spin on four S, its 4 nearest S (at first 2.29 Å away) move by up to 0.3 Å inwards. At a charge of +1, one S atom nearby moves 2.0 Å, into the empty site, and then has 2 S at 2.06 to 2.09 Å. At a charge of +2, with one unpaired electron and 82% of the atoms' spin on two S, one S atom nearby moves 2.2 Å, into the empty site, and then has 2 S at 2.04 to 2.10 Å. At a charge of +3, one S atom nearby moves 2.3 Å, into the empty site, and then has 2 S at 2.07 to 2.13 Å, and 5 atoms have between them formed 3 S–S bonds of 2.07 to 2.13 Å. At a charge of −2 the defect has the localised hole. It is shared by two S, which close from 3.72 to 3.33 Å and hold 46% and 29% of its orbital.", "At a charge of 0 the defect can capture a hole from the valence-band top, which frees 1.85 eV. The atoms then rearrange, by 15.9 amu^½ Å in mass-weighted distance, and give 1.60 eV to phonons, so the emission peaks at 0.25 eV. Of that relaxation, 0.07 eV is the correction for the cell's size, mostly for the ions' polarisation beyond it. The motion and its forces are only those within the cell. An atom moves by 1.5 Å or more, so that distance is too long if a like site lies nearer. By the forces that set off that motion, the phonons' mean energy is 5 meV, and so the Huang–Rhys factor is 305. That makes the band 0.22 eV wide at half its height in the cold, and 0.68 eV at 300 K. The two states' parabolas cross 0.01 eV up, which is the classical barrier to capture without light. Any error in HSE06's gap passes into these energies. This capture is at the level (+1/0), 1.85 eV above the valence-band top and 1.69 eV below the conduction-band bottom. That isn't among the levels above, since the state at a charge of 0 misses being stable by 0.43 eV where it comes nearest. In that state, with one unpaired electron and 63% of the atoms' spin on two S, one S atom nearby moves 1.2 Å towards the site, and then has 1 S at 2.13 Å, 1 Ga at 2.48 Å and 1 Zn at 2.55 Å. One pair of parabolas doesn't describe so long a move, so the phonons' energy, the Huang–Rhys factor and the barrier can't be trusted. By these energies so much of what the capture frees goes to phonons that it would hardly give light, so its peak and width are only for information. In our tests in GaN, this method's emission peaks were 0.15 to 0.9 eV too low.", "At a charge of −1 or above, the vacancy's holes can bond the anions around it in many ways. So further starting structures brought those anions together, or moved one towards the empty site. The most promising new structures, if any, were also relaxed in r²SCAN, and count where it finds them clearly lower. A still lower one isn't ruled out. That near the valence-band top, and at so high a charge, (+3/+2) may not lie in the gap at all, given the error of the correction for the cell's size.", "With the Fermi level at the conduction-band bottom, Zn on Ga's site and a distant vacancy of Zn together cost 1.8 eV less, so there this vacancy may turn into such a pair.", "These numbers aren't settled, and are only for information. Counted from the valence-band top, the runs put the level (−1/−2) at 1.62 eV.", "With the Fermi level less than 0.69 eV below the conduction-band bottom its energy is below zero, so it would form until it had pushed the Fermi level back.", "The size correction reaches 2.4 eV, so the energy at a charge of −3 is less sure. The level (+3/+2) lies inside r²SCAN's own valence band, and would leave the gap if it moved with that edge to HSE06's. Each charge's spin was chosen at a k-point that splits degenerate levels, and in PBEsol unless another came close there, so a higher one may be the true one. Only the nearest neighbours are listed, so longer bonds may be left out. HSE06 often makes so wide a gap too narrow, by a few tenths of an eV or, in the widest, by over 2 eV, so levels may lie further from one edge or both than is given, and one just inside the true gap may be missed. The edges' error also passes into the formation energies of charged states, and of those with a shallow or localised carrier."]}, "run_times": {"this_property": ["Our DFT code, r²SCAN single point (7 atoms, 75 k-points): 6 s on 4 vCPUs (AMD EPYC).", "Our DFT code, HSE06 single point with band energies (7 atoms, 75 k-points, bands at 3 k-points): 35 s on 16 vCPUs (AMD EPYC).", "Our DFT code, r²SCAN single point with band energies (7 atoms, 128 k-points, bands at 4 k-points): 7 s on 4 vCPUs (AMD EPYC).", "Our DFT code, r²SCAN DFPT Γ-point phonons, permittivity and Born charges with their ground state (7 atoms, 5×5×5 k-mesh, further k-points of its own for the field's response): 15 s on 16 vCPUs (AMD EPYC).", "pydefect, finite-size charge corrections, 57 runs: 2 to 7 s each on 4 vCPUs, summing to 2.2 min.", "Its runs, timed or not, include those on the perfect crystal, and any on an element, but not those behind its hull of competing phases."]}}